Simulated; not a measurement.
{"formula": "UCo5", "space_group": "R-3m", "property": "electric field gradients and quadrupole couplings", "method": {"name": "r²SCAN", "program": "dft", "known_error": "In our tests on 74 crystals, none a known magnet or with a U, 83 quadrupole couplings lay typically 10% from the measured ones, but small ones can be far off, and in four salts with nearly degenerate d orbitals Fe's Mössbauer splittings were mostly 1.6 to 3 times too large."}, "notes": ["The gradients are for atoms at rest. Vzz is the tensor's principal value of largest size. A coupling is the size of eQVzz/h, for the isotope's tabulated quadrupole moment Q (Stone, IAEA, INDC(NDS)-0833, 2021). A site's number counts its element's sites in the structure's order.", "Spin–orbit coupling is left out, which can move the gradients at and beside U. In our tests it moved some heavy elements' by next to nothing, and Bi's in Bi₂Se₃ by over half.", "The gradients are those of the magnetic state, whose order, uneven filling of the orbitals or slight distortion can give a site a gradient or an asymmetry that the structure's symmetry forbids. Where it makes a site's atoms differ, the largest is given. An NQR line leaves out the hyperfine field of that order, which would split it.", "The remaining notes are on the crystal's structure and ground state.", "r²SCAN puts the magnetic metals Cr, Fe and Co too low in energy beside many of their compounds, so one that has been made can seem unstable, most of all where that element is among its competing phases.", "A partly filled 5f shell has several states in r²SCAN, and a calculation can end in one that is up to 0.1 eV per atom above the lowest, with another gap and another ranking of the magnetic orders. In our tests, r²SCAN's volumes for metals with moments on uranium ran from 4% too small to 7% too large.", "DFT can miss strong correlation in the 5f bands of uranium, so the real states at the Fermi level may be quite different.", "r²SCAN can give a metal moments that are too large, or that the real one lacks, and can choose the wrong order."], "caution": "The crystal's structure or ground state is in some doubt; see the notes after the results.", "structure": {"cell": {"a": 4.747, "c": 36.324}, "sites": [["U", "3a", 0, 0, 0], ["U", "6c", 0, 0, 0.1007], ["Co", "6c", 0, 0, 0.2207], ["Co", "6c", 0, 0, 0.3337], ["Co", "6c", 0, 0, 0.4656], ["Co", "9d", 0.5, 0, 0.5], ["Co", "18h", 0.1647, 0.8353, 0.3902]], "relaxed_in": "r²SCAN", "starting_structure": "a measured one from the Crystallography Open Database"}, "values": {"sites": {"U1": {"Vzz_1e21_V_per_m2": null}, "U2": {"Vzz_1e21_V_per_m2": null}, "Co1": {"Vzz_1e21_V_per_m2": -3.86, "asymmetry": 0.0, "Vzz_axis": "along c", "isotope": "59Co", "quadrupole_coupling_size_MHz": 39.2, "highest_NQR_line_MHz": 8.41}, "Co2": {"Vzz_1e21_V_per_m2": -4.38, "asymmetry": 0.0, "Vzz_axis": "along c", "isotope": "59Co", "quadrupole_coupling_size_MHz": 44.5, "highest_NQR_line_MHz": 9.53}, "Co3": {"Vzz_1e21_V_per_m2": 1.83, "asymmetry": 0.0, "Vzz_axis": "along c (towards a neighbouring Co)", "isotope": "59Co", "quadrupole_coupling_size_MHz": 18.6, "highest_NQR_line_MHz": 3.98}, "Co4": {"Vzz_1e21_V_per_m2": -6.48, "asymmetry": 0.29, "Vzz_axis": "at 31° to its shortest bond (to Co)", "isotope": "59Co", "quadrupole_coupling_size_MHz": 65.8, "highest_NQR_line_MHz": 14.0}, "Co5": {"Vzz_1e21_V_per_m2": -4.67, "asymmetry": 0.15, "Vzz_axis": "at 37° to its shortest bond (to Co)", "isotope": "59Co", "quadrupole_coupling_size_MHz": 47.4, "highest_NQR_line_MHz": 10.1}}}, "ground_state": {"method": "r²SCAN", "program": "dft", "energy_above_hull_meV_per_atom": 35, "magnetic_order": "ferrimagnetic"}, "notes_on_the_results": {"notes": ["In 10²¹ V/m², Vzz comes out as −3.76 (asymmetry 0.00) at U1 and +11.0 (asymmetry 0.00) at U2. That isn't given as a value, since the f shell may be partly filled, and this calculation can't be relied on for which of its orbitals are filled.", "By Löwdin's projections, Co2's d orbitals hold 7.80 electrons, and dxy + dx²−y² − (dxz + dyz)/2 − dz² is +0.05, with z along the axis of Vzz; Co4's d orbitals hold 7.75 electrons, and dxy + dx²−y² − (dxz + dyz)/2 − dz² is −0.02, with z along the axis of Vzz; Co5's d orbitals hold 7.75 electrons, and dxy + dx²−y² − (dxz + dyz)/2 − dz² is +0.07, with z along the axis of Vzz. These counts move charge from anions to cations, so they compare only between sites with like neighbours, and to about 0.03 electron. A positive imbalance makes Vzz more positive, but uneven p orbitals, which aren't counted, often outweigh it.", "The remaining notes are on the crystal's structure and ground state.", "The crystal's relaxation moved far from the starting structure.", "Learned potentials relaxed some other structures of this formula and put them higher, and DFT didn't calculate them, so one may still be lower.", "The ground state's moments on uranium are the spins alone, without the orbital moments that spin–orbit coupling brings. The real moments on uranium, and their order, may be quite different, and in many such metals they vanish."]}, "run_times": {"this_property": ["r²SCAN single point with electric field gradients, 2 runs (18 atoms, spin-polarised): 1.9 min (432 k-points) and 4.4 min (968 k-points) on 16 vCPUs (Intel Xeon).", "r²SCAN single point (18 atoms, 432 k-points, spin-polarised): 2.1 min on 16 vCPUs (Intel Xeon).", "Together these used 2.2 vCPU-hours."]}}